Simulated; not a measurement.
{"formula": "Sr2GaAlSe5", "space_group": "Cmc2_1", "property": "point defect", "of": {"defect": "Pr on Sr's site", "site": ["Sr", "4a", 0, 0.1231, 0.3794]}, "method": {"name": "HSE06 supercell at one k-point, with the atoms held where r²SCAN+rVV10 left them after a search in PBEsol, and corrected for its size, with the 4f electrons of Pr held in the core, as many as Pr³⁺ has", "program": "VASP 6.6.1, with our DFT code for the band gap and the permittivities, and pydefect 0.10.1 for the correction", "known_error": "This sort of defect wasn't checked systematically, but donors' levels deeper than 0.1 eV were 0.3 eV from measured ones on average, and anion vacancies' 0.5 eV; any level at which the 4f shell of Pr gains or loses an electron is missing, and so is any charge that needs one."}, "notes": ["Charges from +1 to −1 were calculated, in a supercell of 54 atoms whose images lie 11.0 Å apart. There, at one mean-value k-point, away from Γ, VASP relaxed eleven defect structures with PBEsol, and then, with r²SCAN+rVV10, the best at each charge that the defect held. A relaxation stops, often at its first step in the second functional, once it is predicted to gain under 4 meV more in the first or 8 meV in the second, and that gain is counted. One that runs out of steps may have up to 50 meV left. The size correction (after Kumagai and Oba) uses a static permittivity of 12.5 to 16.3 by axis. Of two sites it is on the one that is lowest at a charge of +1, by 0.04 eV in PBEsol. Its other charges were started only there, and on another site its levels may differ.", "Only the nearest neighbours are listed, so longer bonds may be left out.", "A shallow level's depth isn't the hybrid's own, since the model takes its mass and permittivity from the study in r²SCAN.", "The remaining notes are on the crystal's structure and ground state.", "The gap in r²SCAN+rVV10 is typically 20 to 30% too narrow, by our tests."], "caution": "Some of these results are doubtful; see the notes after them.", "structure": {"cell": {"a": 3.889, "b": 18.713, "c": 12.404}, "sites": [["Sr", "4a", 0, 0.1156, 0], ["Sr", "4a", 0, 0.1231, 0.3794], ["Ga", "4a", 0, 0.4371, 0.2329], ["Al", "4a", 0, 0.2265, 0.6575], ["Se", "4a", 0, 0.0429, 0.6222], ["Se", "4a", 0, 0.2835, 0.0216], ["Se", "4a", 0, 0.3114, 0.2926], ["Se", "4a", 0, 0.3525, 0.687], ["Se", "4a", 0, 0.4956, 0.4007]], "relaxed_in": "r²SCAN+rVV10", "starting_structure": "a calculated one from the Alexandria database"}, "values": {"host_band_gap_eV": 2.27, "stable_charges": [1, 0], "transition_levels": [{"charges": "+1/0", "above_valence_band_eV": 2.24, "below_conduction_band_eV": 0.03, "kind": "shallow donor"}]}, "ground_state": {"method": "r²SCAN+rVV10", "program": "our DFT code", "energy_above_hull_meV_per_atom": 67, "magnetic_order": "none"}, "notes_on_the_results": {"notes": ["VASP then ran HSE06 on two of the defect's structures and on the perfect cell, with the atoms held. Those are the states that were stable in r²SCAN or might become so, and the hybrid hasn't tested any other charge. The valence-band top is the perfect cell's highest level, moved by r²SCAN's step from its k-point to the true top, and the gap of 2.3 eV is HSE06's by our DFT code.", "As the Fermi level rises through the gap, the defect's charge goes from +1 to 0. (+1/0) is shallow: no deeper state of its electron was found, and a hydrogen-like model with a calculated band mass of 0.41 free-electron masses binds it by roughly 0.028 eV. No negative state was found to be stable in the gap.", "Counting from the valence-band top, the study from r²SCAN+rVV10's energies, in the same gap, has (+1/0) shallow, about 0.028 eV from the conduction-band bottom by a hydrogen-like model.", "At a charge of +1, it has 8 Se at 3.02 to 3.66 Å, where Sr had 8 Se at 3.09 to 3.69 Å.", "The 4f electrons of Pr are held in the core, so any band edge, level or trapping that they would bring is left out. At a charge of −1 the extra electrons spread widely from each of the search's usual starting structures that settled in PBEsol, whose conduction band lies too low. A DX centre isn't ruled out."]}, "run_times": {"this_property": ["Our DFT code, r²SCAN single point, 2 runs (18 atoms): 13 s (20 k-points) and 39 s (80 k-points) on 4 vCPUs (AMD EPYC).", "Our DFT code, r²SCAN single point with band energies (18 atoms, 20 k-points, bands at 48 k-points): 17 s on 16 vCPUs (AMD EPYC).", "Our DFT code, r²SCAN single point with band energies, 2 runs (18 atoms): 20 s (20 k-points, bands at 8 k-points) and 31 s (81 k-points, bands at 4 k-points) on 4 vCPUs (AMD EPYC).", "Our DFT code, HSE06 single point with band energies (18 atoms, 20 k-points, bands at 1 k-point): 3.3 min on 16 vCPUs (AMD EPYC).", "Our DFT code, r²SCAN DFPT Γ-point phonons, permittivity and Born charges with their ground state (18 atoms, 40 k-points, further k-points of its own for the field's response): 2.8 min on 16 vCPUs (AMD EPYC).", "pydefect, finite-size charge corrections, 18 runs: 2 to 4 s each on 4 vCPUs, summing to 47 s.", "Its runs, timed or not, include those on the perfect crystal, and the semilocal search for the defect's structures."]}}